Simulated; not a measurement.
{"formula": "AlCrSe3", "space_group": "P2_1/m", "property": "band gap", "method": {"name": "HSE06, without phonons or spin–orbit coupling", "program": "dft", "known_error": "In our tests on 44 magnetic insulators of 3d metals, HSE06 missed the measured gap, mostly an edge of absorption, by 0.7 eV on average, and was usually too wide."}, "notes": ["Whether the gap is direct is judged in the zone of the magnetic cell, which is twice as large as the crystal's primitive cell and folds its bands.", "HSE06 can open a false gap in a magnetic chalcogenide, pnictide or intermetallic compound of V, Cr, Fe, Co or Ni that is really a metal, or make a real gap far too wide: in one of our tests three times the measured one.", "The remaining notes are on the crystal's structure and ground state.", "r²SCAN+rVV10 can choose the wrong magnetic order, or give one to a crystal that really has none."], "caution": "The crystal's structure or ground state is in some doubt; see the notes after the results.", "structure": {"cell": {"a": 6.253, "b": 3.726, "c": 10.147, "beta": 96.9}, "sites": [["Al", "2e", 0.0144, 0.25, 0.2468], ["Cr", "2e", 0.5336, 0.25, 0.6635], ["Se", "2e", 0.2659, 0.25, 0.4488], ["Se", "2e", 0.6383, 0.25, 0.2179], ["Se", "2e", 0.8356, 0.25, 0.8573]], "relaxed_in": "r²SCAN+rVV10", "starting_structure": "a calculated one from the Alexandria database"}, "values": {"band_gap_eV": 1.78, "gap_type": "indirect, but nearly direct", "least_direct_gap_eV": 1.79}, "ground_state": {"method": "r²SCAN+rVV10", "program": "dft", "energy_above_hull_meV_per_atom": 60, "band_gap_eV": 1.28, "magnetic_order": "antiferromagnetic"}, "notes_on_the_results": {"notes": ["The remaining notes are on the crystal's structure and ground state.", "The crystal lies 60 meV per atom above another structure of this formula, one built by analogy with a form of GaCrSe₃, in space group Pnma."]}, "run_times": {"this_property": ["HSE06 single point with band energies (20 atoms, 18 k-points, bands at 7 k-points, spin-polarised): 55 s on 16 vCPUs (AMD EPYC).", "PBEsol+U single point (20 atoms, 6 k-points, spin-polarised): 10 s on 4 vCPUs (AMD EPYC).", "HSE06 single point (20 atoms, 18 k-points, spin-polarised): 43 s on 16 vCPUs (AMD EPYC).", "Together these used 27 vCPU-minutes."]}}